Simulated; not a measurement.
{"formula": "C15H14F2O3S", "space_group": "P-1", "property": "orbital make-up of the electronic states", "method": {"name": "r²SCAN+rVV10, with Löwdin's projections of the states", "program": "our DFT code", "known_error": "In our tests on 61 crystals, our DFT code and VASP agreed within 0.05 eV on a centre and 1 point on a share nine times in ten, but another choice of orbitals often changes a share by 10 to 60% of itself, and typically moves a centre by 0.1 eV, or by 0.3 for an early metal's d and 0.7 for a metal's p."}, "notes": ["Our DFT code projects the states on free atoms' orbitals, made orthogonal by Löwdin's method, and our own script averages over energy, so counts and shares are approximate.", "A shell's centre is the mean energy of the middle 80% of its filled states, over all its element's atoms, and its marks are the means around their 10% and 90% points. Its count includes its share of the bonds, so a formally empty shell has one too.", "What a shell has below the lowest energy that is counted, as in the 2s bands of N, O and F, is left out, so its count can be short.", "Energies are from the valence-band top, and states are counted down to −12 eV. A shell may have gaps between its marks, so its centre is a mean and needn't be a level. Weight in a distant band can pull a mark far out, and the centre too.", "The shares of the highest filled and the lowest empty state are means over any states that are degenerate with them. Those within 0.3 eV can differ, since a flatter band nearby can outweigh that state.", "The rest of the states lies in shells that aren't named, such as most elements' outer s, or in no orbital, as between the atoms.", "The remaining notes are on the crystal's structure and ground state.", "In a crystal of molecules, the gap in r²SCAN+rVV10 was typically 35 to 45% narrower than by G₀W₀ in our tests."], "caution": "The crystal's structure or ground state is in some doubt; see the notes after the results.", "values": {"filled_shells": {"C 2p": {"electrons_per_atom": 2.8, "centre_eV": -4.51, "lower_mark_eV": -9.1, "upper_mark_eV": -0.6}, "H 1s": {"electrons_per_atom": 0.7, "centre_eV": -5.19, "lower_mark_eV": -9.7, "upper_mark_eV": -2.6}, "O 2p": {"electrons_per_atom": 4.7, "centre_eV": -3.83, "lower_mark_eV": -7.8, "upper_mark_eV": -1.9}, "S 3p": {"electrons_per_atom": 1.4, "centre_eV": -7.09, "lower_mark_eV": -10.0, "upper_mark_eV": -3.9}, "F 2p": {"electrons_per_atom": 5.3, "centre_eV": -5.72, "lower_mark_eV": -9.0, "upper_mark_eV": -2.8}}, "shares_within_0.3_eV_of_the_valence_band_top_percent": {"C 2p": 86, "F 2p": 10, "O 2p": 1, "H 1s": 1, "the rest": 1}, "shares_within_0.3_eV_of_the_conduction_band_bottom_percent": {"C 2p": 77, "O 2p": 6, "S 3p": 6, "H 1s": 4, "the rest": 7}, "shares_of_the_highest_filled_state_percent": {"C 2p": 81, "F 2p": 17, "O 2p": 1, "the rest": 1}, "shares_of_the_lowest_empty_state_percent": {"C 2p": 76, "O 2p": 7, "S 3p": 7, "H 1s": 3, "the rest": 8}}, "structure": {"cell": {"a": 6.897, "b": 7.992, "c": 12.068, "alpha": 92.05, "beta": 95.9, "gamma": 104.4}, "sites": [["C", "2i", 0.0127, 0.0666, 0.219], ["C", "2i", 0.0146, 0.7915, 0.8391], ["C", "2i", 0.093, 0.0974, 0.8227], ["C", "2i", 0.1438, 0.8119, 0.9375], ["C", "2i", 0.1721, 0.5411, 0.6731], ["C", "2i", 0.2271, 0.1226, 0.9206], ["C", "2i", 0.2488, 0.9785, 0.9775], ["C", "2i", 0.2531, 0.9409, 0.5341], ["C", "2i", 0.277, 0.6419, 0.583], ["C", "2i", 0.3136, 0.1198, 0.5511], ["C", "2i", 0.3296, 0.8351, 0.606], ["C", "2i", 0.3459, 0.3014, 0.9612], ["C", "2i", 0.4501, 0.1988, 0.6407], ["C", "2i", 0.4673, 0.916, 0.697], ["C", "2i", 0.4729, 0.9053, 0.2858], ["H", "2i", 0.1142, 0.0852, 0.2955], ["H", "2i", 0.0705, 0.2087, 0.7794], ["H", "2i", 0.1583, 0.7004, 0.983], ["H", "2i", 0.155, 0.4027, 0.6574], ["H", "2i", 0.1856, 0.6035, 0.5027], ["H", "2i", 0.2532, 0.5826, 0.756], ["H", "2i", 0.2484, 0.3903, 0.9617], ["H", "2i", 0.3494, 0.9967, 0.0546], ["H", "2i", 0.362, 0.8444, 0.2164], ["H", "2i", 0.4169, 0.602, 0.5783], ["H", "2i", 0.423, 0.3041, 0.0451], ["H", "2i", 0.4595, 0.3515, 0.9053], ["H", "2i", 0.4682, 0.1647, 0.2473], ["H", "2i", 0.4981, 0.3386, 0.6515], ["O", "2i", 0.0311, 0.4332, 0.331], ["O", "2i", 0.0757, 0.543, 0.1439], ["O", "2i", 0.3259, 0.4156, 0.2497], ["S", "2i", 0.1196, 0.4147, 0.2161], ["F", "2i", 0.1241, 0.8725, 0.443], ["F", "2i", 0.2412, 0.2167, 0.4765]], "relaxed_in": "r²SCAN+rVV10", "starting_structure": "a measured one from the Crystallography Open Database"}, "ground_state": {"method": "r²SCAN+rVV10", "program": "our DFT code", "energy_above_hull_meV_per_atom": 230, "magnetic_order": "none"}, "notes_on_the_results": {"notes": ["The remaining notes are on the crystal's structure and ground state.", "Its volume ends 16% smaller and its cell's a ends 8% shorter than in the measured structure from which it began. The calculation leaves out thermal and zero-point expansion."]}, "run_times": {"this_property": ["Our DFT code, r²SCAN+rVV10 single point with density of states (70 atoms, 48 k-points, 315-point k-mesh for the density of states): 7.4 min on 16 vCPUs (Intel Xeon)."]}}